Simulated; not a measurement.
{"material": "amorphous Sn₇₉Si₁₃Zn₈ oxide", "nominal_atomic_percent": {"O": 65.75, "Si": 4.45, "Sn": 27.05, "Zn": 2.74}, "how_its_cells_were_made": "The learned potential PET-MAD-S 1.6 cooled 6 melts of about 100 atoms (starting temperature 3200 to 3600 K) at 71 to 80 K/ps, with its pressure corrected to DFT's, to 45% of their starting temperature, and then to 300 K in a few ps. VASP, in r²SCAN+rVV10 without spin, then relaxed each glass's atoms and volume at 0 K. Springs kept the hot anions from pairing. So fast a quench leaves more disorder than a real glass has, and the composition may really crystallise or unmix.", "cell": "Number 6 of 6. One cell's values scatter about the glass's.", "atoms_in_the_cell": {"O": 66, "Si": 5, "Sn": 27, "Zn": 2}, "structure": {"method": "A learned potential's quench, last relaxed in r²SCAN+rVV10 by our DFT code.", "cubic_cell_side_angstrom": 11.031, "positions_angstrom": {"O": [[3.75, 3.57, 8.32], [4.38, 6.15, 7.37], [2.84, 8.63, 8.8], [6.23, 10.34, 3.41], [8.1, 8.79, 1.8], [7.78, 8.55, 7.61], [3.67, 4.32, 1.91], [5.92, 5.32, 5.51], [7.54, 0.23, 6.43], [2.33, 2.17, 9.84], [1.13, 7.18, 3.44], [0.59, 0.15, 9.78], [1.09, 2.65, 3.13], [8.56, 10.3, 9.55], [9.65, 3.39, 2.41], [5.34, 1.8, 3.58], [6.87, 6.49, 2.98], [1.83, 5.07, 4.63], [6.05, 8.16, 5.2], [10.82, 8.63, 1.08], [6.41, 1.35, 9.14], [5.79, 2.3, 6.57], [6.27, 4.33, 1.78], [2.96, 9.23, 3.23], [8.7, 1.73, 10.89], [10.87, 3.54, 9.29], [3.15, 6.94, 1.48], [8.38, 9.02, 4.71], [10.59, 1.28, 4.96], [9.12, 6.3, 6.01], [8.0, 1.19, 3.89], [0.16, 9.69, 3.67], [3.13, 8.19, 5.9], [10.17, 8.46, 8.34], [1.71, 5.64, 7.68], [7.89, 4.1, 4.25], [0.26, 7.63, 5.77], [9.99, 10.17, 6.16], [8.72, 3.04, 6.46], [6.84, 4.27, 7.83], [6.56, 1.24, 1.51], [9.67, 1.24, 8.11], [3.16, 1.63, 1.38], [1.56, 10.25, 6.33], [4.65, 2.99, 10.79], [3.62, 3.39, 5.57], [4.09, 6.2, 3.72], [10.71, 4.05, 5.16], [1.02, 4.67, 1.59], [1.2, 2.4, 6.97], [9.65, 6.31, 3.14], [5.17, 8.16, 2.05], [2.5, 1.24, 4.69], [8.69, 5.59, 0.73], [8.4, 7.71, 10.16], [6.12, 9.88, 11.0], [3.27, 9.41, 0.59], [9.65, 10.91, 2.25], [3.57, 0.89, 7.46], [5.18, 9.38, 8.02], [1.19, 10.82, 1.6], [4.55, 7.07, 10.16], [2.34, 4.99, 10.12], [0.53, 2.42, 0.65], [3.85, 0.0, 9.87], [4.71, 10.49, 5.67]], "Si": [[3.55, 8.52, 1.92], [6.63, 0.81, 3.13], [10.91, 9.93, 2.03], [8.74, 8.79, 9.05], [0.14, 3.29, 1.97]], "Sn": [[9.4, 10.77, 4.29], [3.34, 9.88, 7.21], [3.05, 6.56, 8.89], [9.2, 7.46, 0.92], [2.53, 3.48, 0.36], [5.17, 6.05, 1.99], [10.86, 5.97, 4.69], [6.46, 9.68, 6.48], [7.83, 4.81, 6.14], [4.63, 9.07, 10.02], [4.6, 6.86, 5.51], [1.54, 3.11, 5.07], [2.28, 5.71, 2.82], [8.27, 4.95, 2.53], [9.52, 8.26, 6.47], [4.36, 1.81, 9.11], [1.6, 8.75, 4.69], [2.2, 0.22, 10.95], [10.41, 1.76, 9.96], [6.93, 8.49, 3.3], [7.61, 1.87, 7.54], [0.09, 0.65, 6.83], [5.09, 2.68, 1.68], [1.59, 3.82, 8.47], [7.37, 0.31, 10.73], [5.0, 4.2, 6.93], [4.3, 1.44, 5.52]], "Zn": [[9.31, 2.75, 4.51], [2.08, 0.91, 2.91]]}}, "density": {"method": "The volume that VASP's r²SCAN+rVV10 gave after the learned potential's quench.", "known_error": "It was 4% from the measured density (root mean square) in 45 oxide glasses and dense films.", "g_per_cm3": 5.61}, "thermal_conductivity": {"method": "Calculated by the harmonic theory of Allen and Feldman, in r²SCAN+rVV10 without spin, by our plane-wave PAW DFT code. That relaxed the cell's atoms again at its volume, to 0.003 eV/Å, and found its force constants by perturbation theory, at 500 eV and Γ. They were interpolated to 4×4×4 wavevectors, with the long-ranged forces of the Born charges. A mode's diffusivity sums its couplings to the others by the heat flux, and we gave that sum's delta function a Gaussian's standard deviation of 1.2 meV, which is four spacings of the lower half of the modes. The modes have Bose–Einstein statistics, and the structure is frozen at every temperature. Anharmonicity, the long free paths of sound waves, any electrons' heat and a film's interfaces are left out.", "known_error": "It usually reads low, and it failed its check on films. For about 55 bulk oxide glasses at room temperature, it gave a median 0.8 of the measured value, and 0.65 to 1.1 for eight in ten. About a quarter of those were measured as diffusivities, which we multiplied by our own heat capacities. For 19 oxide and nitride films the median was 0.8 too, but that range was 0.5 to 1.6, and it predicted the changes between one laboratory's films no better than assuming none. In–Zn and In–Ga–Zn oxides read 0.45 to 0.75, and no oxide of Hf or Zr could be checked. Other temperatures are nearly unchecked, and the cold values can be much lower still, as Si₃N₄'s was at 100 K.", "at_300_k_w_per_m_k": 0.649, "along_x_y_and_z_at_300_k_w_per_m_k": [0.672, 0.689, 0.586], "by_temperature_w_per_m_k": {"100 K": 0.368, "150 K": 0.482, "200 K": 0.559, "250 K": 0.612, "300 K": 0.649, "400 K": 0.695, "500 K": 0.72, "600 K": 0.735}}, "dielectric_response": {"method": "Perturbation theory in r²SCAN+rVV10 by our DFT code, on a shifted 2×2×2 mesh, with the ions' part from the harmonic modes at Γ. One soft mode can dominate that part in a cell.", "known_error": "These weren't themselves checked against measurements. In 356 oxide cells both constants were a median 2% above those of a method in VASP, whose static constant erred by about 25% against measured oxides. That one was 1.6 to 1.8 times too high for five of nine films with much La or Zr, and only 0.4 to 0.6 of the four highest measured constants, those of Nb₂O₅, SrTa₂O₆, LaLuO₃ and a bismuth borate.", "electronic_dielectric_constant": 3.77, "static_dielectric_constant": 11.9, "mean_born_charges_e": {"O": -1.94, "Si": 3.29, "Sn": 3.97, "Zn": 2.19}}, "run_times": ["r²SCAN+rVV10 relaxation, perturbation theory with a field and Allen–Feldman sums in our DFT code (100 atoms): 628 s on 16 vCPUs (AMD EPYC)."]}